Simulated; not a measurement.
{"formula": "Y5Rh2Sn", "space_group": "I4/mcm", "property": "magnetic ground state among collinear orders", "method": {"name": "r²SCAN", "program": "dft", "known_error": "On metals with no moment on V to Ni or in an f shell in our tests, it told rightly whether a magnet has a net moment or is an antiferromagnet in 4 of 7, gave moments to 7 of 18 that have no magnetic order, and made weak magnets' moments several times too large. Its competing phases and elements may have used any of our builds. Put on one zero, their energies agreed within 0.13 meV per atom in nine of ten, but about one magnetic run in fifty ended in another state."}, "notes": ["The values leave out spin–orbit coupling."], "values": {"magnetic_order": "none", "kind_of_order_is_decided_in_this_method": true, "net_moment_μB_per_formula_unit": 0.0}, "structure": {"cell": {"a": 7.771, "c": 13.45}, "sites": [["Y", "4c", 0, 0, 0], ["Y", "16l", 0.1583, 0.6583, 0.136], ["Rh", "8h", 0.3614, 0.8614, 0], ["Sn", "4a", 0, 0, 0.25]], "relaxed_in": "r²SCAN", "starting_structure": "a calculated one from the Alexandria database"}, "ground_state": {"method": "r²SCAN", "program": "dft", "energy_above_hull_meV_per_atom": 33}, "notes_on_the_results": {"notes": ["No lower state came from starting with parallel or opposed spins."]}}